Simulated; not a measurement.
{"formula": "Ni3VSeS3", "space_group": "R3m", "property": "electric field gradients and quadrupole couplings", "method": {"name": "r²SCAN", "program": "our DFT code", "known_error": "In our tests on 74 crystals, none a known magnet or with a U, 83 quadrupole couplings lay typically 10% from the measured ones, but small ones can be far off, and in four salts with nearly degenerate d orbitals Fe's Mössbauer splittings were mostly 1.6 to 3 times too large."}, "notes": ["The gradients are for atoms at rest. Vzz is the tensor's principal value of largest size. A coupling is the size of eQVzz/h, for the isotope's tabulated quadrupole moment Q (Stone, IAEA, INDC(NDS)-0833, 2021).", "The gradient at Ni is less sure than the known error says. In our repeats of gradients over 0.3 × 10²¹ V/m² that passed our other checks, our DFT code's and VASP's sizes differed by over a quarter at 17 of 48 sites of Ni and 12 of 44 of Ir, against 4% of all others.", "The gradients are those of the magnetic state, whose order, uneven filling of the orbitals or slight distortion can give a site a gradient or an asymmetry that the structure's symmetry forbids. Where it makes a site's atoms differ, the largest is given. An NQR line leaves out the hyperfine field of that order, which would split it.", "The remaining notes are on the crystal's structure and ground state.", "Without a U, r²SCAN can turn an insulating sulfide or selenide with moments into a metal, as r²SCAN did GaV₄S₈ in our tests, though most such metals had no gap in HSE06 either.", "r²SCAN can give a metal moments that are too large, or that the real one lacks, and can choose the wrong order."], "caution": "Some of these results are doubtful; see the notes after them.", "values": {"sites": {"Ni": {"Vzz_1e21_V_per_m2": 1.96, "asymmetry": 0.29, "isotope": "61Ni", "quadrupole_coupling_size_MHz": 7.67, "highest_NQR_line_MHz": 3.89}, "V": {"Vzz_1e21_V_per_m2": 0.61, "asymmetry": 0.0, "Vzz_axis": "along c (towards a neighbouring Se)", "isotope": "51V", "quadrupole_coupling_size_MHz": 0.761, "highest_NQR_line_MHz": 0.163}, "Se": {"Vzz_1e21_V_per_m2": -10.6, "asymmetry": 0.0}, "S": {"Vzz_1e21_V_per_m2": -5.39, "asymmetry": 0.01, "isotope": "33S", "quadrupole_coupling_size_MHz": 9.04, "highest_NQR_line_MHz": 4.52}}}, "structure": {"cell": {"a": 7.516, "c": 9.056}, "sites": [["Ni", "9b", 0.1628, 0.8372, 0], ["V", "3a", 0, 0, 0.1708], ["Se", "3a", 0, 0, 0.4281], ["S", "9b", 0.1748, 0.8252, 0.7542]], "relaxed_in": "r²SCAN", "starting_structure": "a calculated one from the Open Quantum Materials Database"}, "ground_state": {"method": "r²SCAN", "program": "our DFT code", "energy_above_hull_meV_per_atom": 12, "magnetic_order": "ferromagnetic"}, "notes_on_the_results": {"notes": ["By Löwdin's projections, V's d orbitals hold 4.06 electrons, and dxy + dx²−y² − (dxz + dyz)/2 − dz² is 0.00, with z along the axis of Vzz. These counts move charge from anions to cations, so they compare only between sites with like neighbours, and to about 0.03 electron. A positive imbalance makes Vzz more positive, but uneven p orbitals, which aren't counted, often outweigh it.", "At Ni, Se and S, a coarser mesh of k-points may change the gradient by up to a quarter, or by 0.04 × 10²¹ V/m² where it is small."]}, "run_times": {"this_property": ["Our DFT code, r²SCAN single point with electric field gradients, 2 runs (8 atoms, spin-polarised): 75 s (1,372 k-points) and 2.1 min (2,916 k-points) on 16 vCPUs (AMD EPYC).", "Our DFT code, r²SCAN single point (8 atoms, 864 k-points, spin-polarised): 51 s on 16 vCPUs (AMD EPYC).", "Together these used 68 vCPU-minutes."]}}